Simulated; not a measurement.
{"formula": "Rb3Ce2AcSe6", "space_group": "C2/m", "property": "altermagnetism and spin splitting", "method": {"name": "r²SCAN+rVV10", "program": "dft", "known_error": "Its classing of a given order agreed with a second analysis for all 137 antiferromagnets in our tests, so it is as sure as the calculated order and structure."}, "notes": ["The values leave out spin–orbit coupling.", "The remaining notes are on the crystal's structure and ground state.", "r²SCAN leaves the 4f electron of trivalent Ce at the Fermi level, which can make an insulator a metal. A partly filled 4f shell has several states in r²SCAN, and a calculation can end in one that is up to 0.1 eV per atom above the lowest.", "r²SCAN+rVV10 can choose the wrong magnetic order, or give one to a crystal that really has none."], "caution": "The crystal's structure or ground state is in some doubt; see the notes after the results.", "structure": {"cell": {"a": 7.717, "b": 13.368, "c": 8.298, "beta": 108.1}, "sites": [["Rb", "2a", 0, 0, 0], ["Rb", "4g", 0, 0.3349, 0], ["Ce", "4h", 0, 0.1668, 0.5], ["Ac", "2d", 0, 0.5, 0.5], ["Se", "4i", 0.2254, 0, 0.7055], ["Se", "8j", 0.2403, 0.3284, 0.7056]], "relaxed_in": "r²SCAN+rVV10", "starting_structure": "a calculated one from the Alexandria database"}, "values": {"is_altermagnet": false, "largest_spin_moment_within_a_sphere_μB": 1.02}, "ground_state": {"method": "r²SCAN+rVV10", "program": "dft", "energy_above_hull_meV_per_atom": 3, "magnetic_order": "antiferromagnetic"}, "notes_on_the_results": {"notes": ["In the calculated order, spins are opposed in all of the Ce–Ce pairs at 4.46 Å. The real crystal's pattern can be another.", "It isn't an altermagnet, since an inversion takes one spin's atoms to the other's, which makes the two spins' bands the same at every k-point. None of the orders that were searched is one.", "The remaining notes are on the crystal's structure and ground state.", "Beside the open 4f shell of trivalent Ce, the gap in r²SCAN+rVV10 usually opens at the 4f levels, and one of this size was typically a third of HSE06's in our tests."]}}